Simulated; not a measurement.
{"formula": "CoTeSe", "space_group": "P2_13", "property": "magnetocrystalline anisotropy and orbital moments", "method": {"name": "r²SCAN with spin–orbit coupling, by second variation with a local stand-in for r²SCAN's exchange–correlation kernel in the spins' response", "program": "dft", "known_error": "We haven't tested its orbital moments against measurements."}, "notes": ["Orbital moments are means over a site's atoms, within atomic spheres, in second variation, and positive where parallel to the atom's spin.", "The finest k-mesh has 250 points, with 132 empty bands and a smearing of 0.1 eV.", "The remaining notes are on the crystal's structure and ground state.", "Without a U, r²SCAN can turn an insulating sulfide or selenide with moments into a metal, as r²SCAN did GaV₄S₈ in our tests, though most such metals had no gap in HSE06 either.", "r²SCAN can give a metal moments that are too large, or that the real one lacks, and can choose the wrong order."], "caution": "The crystal's structure or ground state is in some doubt; see the notes after the results.", "values": {"anisotropy_constant_MJ_per_m3": null, "spin_magnetisation_T": 0.2, "orbital_moments_μB": {"spins along a": {"Co": 0.057, "Te": 0.009, "Se": 0.004}}}, "structure": {"cell": {"a": 6.14}, "sites": [["Co", "4a", 0.0077, 0.0077, 0.0077], ["Te", "4a", 0.3737, 0.3737, 0.3737], ["Se", "4a", 0.6219, 0.6219, 0.6219]], "relaxed_in": "r²SCAN", "starting_structure": "a calculated one from the Alexandria database"}, "ground_state": {"method": "r²SCAN", "program": "dft", "energy_above_hull_meV_per_atom": 22, "magnetic_order": "ferromagnetic"}, "notes_on_the_results": {"notes": ["Spin–orbit coupling is added to the collinear state by second variation. In r²SCAN the spin moments within atomic spheres are Co 1.14, Te −0.05 μB.", "The crystal and its order are cubic, so to second order in the coupling no direction is favoured. The fourth-order constant that is left isn't calculated. In a metal it is usually some hundredths of a MJ/m³, but can be much more where an atom has a large orbital moment.", "The remaining notes are on the crystal's structure and ground state.", "The Co ions lie on a symmetry axis and, by a rough count from the net moment, may have their d level partly filled, and no run started from a Jahn–Teller distortion that alternates from ion to ion. So r²SCAN could have missed a gap that needs such a distortion, or an order of the orbitals or charges."]}, "run_times": {"this_property": ["r²SCAN single point with force-theorem magnetic anisotropy (12 atoms, 250 k-points, spin-polarised): 70 s on 16 vCPUs (AMD EPYC)."]}}